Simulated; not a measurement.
{"series": "The ions of BMeₙ(NH2), in the gas", "what_changes": "the number of Me ligands, n", "about": "These values are gathered from the members' own records, and the series may have further members that aren't given here. A pair of members is compared in the methods that have both. The methods disagree on it if two put it in opposite orders, each by more than any stated margin, and it's otherwise too close to tell if one is within that margin. Signs are counted likewise. A percentage is null where the mean size is within the margin. Agreement between methods doesn't show that they're right.", "quantities": [{"quantity": "the vertical ionisation energy, in eV", "methods_and_checks": ["Single points in PySCF, in a triple-zeta basis with diffuse functions (quadruple zeta for CCSD(T)), on ωB97X-D3(BJ) structures, with a shared spin–orbit shift and, unless the value is vertical, zero-point energy. A member may never have been made. The check that follows covers only the members that are marked as within it. On 58 measured vertical ionisation energies of main-group molecules (all closed-shell, and mostly halides, hydrides and organics), ωB97M-V is off by a mean of 0.14 eV (1.3%), which passes the limit of 3% that was set beforehand, as do its trends."], "members": [{"member": "B(NH2)", "note": "It's within the check.", "ωB97M-V": 9.12, "PBE0-D3(BJ)": 8.87, "r²SCAN-D4": 8.71, "B2GP-PLYP-D3(BJ)": 8.92, "CCSD(T)": 9.14}, {"member": "BMe(NH2)", "ωB97M-V": 7.29, "PBE0-D3(BJ)": 7.54, "r²SCAN-D4": 7.58, "B2GP-PLYP-D3(BJ)": 7.43, "CCSD(T)": 7.45}, {"member": "BMe2(NH2)", "note": "It's within the check.", "ωB97M-V": 10.52, "PBE0-D3(BJ)": 10.33, "r²SCAN-D4": 10.16, "B2GP-PLYP-D3(BJ)": 10.49, "CCSD(T)": 10.6}], "agreement": {"margin": 0.05, "all methods": {"on_each_member's_sign": {"agree": 3, "disagree": 0}, "on_each_pair's_order": {"agree": 3, "disagree": 0}}, "PBE0-D3(BJ) against ωB97M-V": {"on_each_member's_sign": {"agree": 3, "disagree": 0}, "on_each_pair's_order": {"agree": 3, "disagree": 0}, "mean_difference": -0.0633, "mean_absolute_difference_as_percent_of_the_mean_size": 2.6, "mean_absolute_difference_in_changes_between_members_as_percent_of_their_mean_size": 15.5}, "r²SCAN-D4 against ωB97M-V": {"on_each_member's_sign": {"agree": 3, "disagree": 0}, "on_each_pair's_order": {"agree": 3, "disagree": 0}, "mean_difference": -0.16, "mean_absolute_difference_as_percent_of_the_mean_size": 3.9, "mean_absolute_difference_in_changes_between_members_as_percent_of_their_mean_size": 21.7}, "B2GP-PLYP-D3(BJ) against ωB97M-V": {"on_each_member's_sign": {"agree": 3, "disagree": 0}, "on_each_pair's_order": {"agree": 3, "disagree": 0}, "mean_difference": -0.03, "mean_absolute_difference_as_percent_of_the_mean_size": 1.4, "mean_absolute_difference_in_changes_between_members_as_percent_of_their_mean_size": 10.5}, "CCSD(T) against ωB97M-V": {"on_each_member's_sign": {"agree": 3, "disagree": 0}, "on_each_pair's_order": {"agree": 3, "disagree": 0}, "mean_difference": 0.0867, "mean_absolute_difference_as_percent_of_the_mean_size": 1.0, "mean_absolute_difference_in_changes_between_members_as_percent_of_their_mean_size": 4.3}}}, {"quantity": "the adiabatic ionisation energy, in eV", "methods_and_checks": ["Single points in PySCF, in a triple-zeta basis with diffuse functions (quadruple zeta for CCSD(T)), on ωB97X-D3(BJ) structures, with a shared spin–orbit shift and, unless the value is vertical, zero-point energy. A member may never have been made. Each ion has the lowest form that any start reached. Other isomers weren't searched for, and may lie lower. The check that follows covers only the members that are marked as within it. On 34 measured adiabatic ionisation energies of main-group molecules (mostly small hydrides, halides and alkyls, and none of Ga, In, Sn or Zn), ωB97M-V is off by a mean of 0.16 eV (1.6%), which passes the limit of 3% that was set beforehand, as do its trends."], "members": [{"member": "B(NH2)", "ωB97M-V": 9.04, "PBE0-D3(BJ)": 8.78, "r²SCAN-D4": 8.63, "B2GP-PLYP-D3(BJ)": 8.84, "CCSD(T)": 9.07}, {"member": "BMe(NH2)", "ωB97M-V": 5.92, "PBE0-D3(BJ)": 6.16, "r²SCAN-D4": 6.2, "B2GP-PLYP-D3(BJ)": 6.05, "CCSD(T)": 6.13}, {"member": "BMe2(NH2)", "ωB97M-V": 9.65, "PBE0-D3(BJ)": 9.46, "r²SCAN-D4": 9.32, "B2GP-PLYP-D3(BJ)": 9.67, "CCSD(T)": 9.78}], "agreement": {"margin": 0.05, "all methods": {"on_each_member's_sign": {"agree": 3, "disagree": 0}, "on_each_pair's_order": {"agree": 3, "disagree": 0}}, "PBE0-D3(BJ) against ωB97M-V": {"on_each_member's_sign": {"agree": 3, "disagree": 0}, "on_each_pair's_order": {"agree": 3, "disagree": 0}, "mean_difference": -0.07, "mean_absolute_difference_as_percent_of_the_mean_size": 2.8, "mean_absolute_difference_in_changes_between_members_as_percent_of_their_mean_size": 13.4}, "r²SCAN-D4 against ωB97M-V": {"on_each_member's_sign": {"agree": 3, "disagree": 0}, "on_each_pair's_order": {"agree": 3, "disagree": 0}, "mean_difference": -0.153, "mean_absolute_difference_as_percent_of_the_mean_size": 4.1, "mean_absolute_difference_in_changes_between_members_as_percent_of_their_mean_size": 18.5}, "B2GP-PLYP-D3(BJ) against ωB97M-V": {"on_each_member's_sign": {"agree": 3, "disagree": 0}, "on_each_pair's_order": {"agree": 3, "disagree": 0}, "mean_difference": -0.0167, "mean_absolute_difference_as_percent_of_the_mean_size": 1.4, "mean_absolute_difference_in_changes_between_members_as_percent_of_their_mean_size": 8.8}, "CCSD(T) against ωB97M-V": {"on_each_member's_sign": {"agree": 3, "disagree": 0}, "on_each_pair's_order": {"agree": 3, "disagree": 0}, "mean_difference": 0.123, "mean_absolute_difference_as_percent_of_the_mean_size": 1.5, "mean_absolute_difference_in_changes_between_members_as_percent_of_their_mean_size": 4.8}}}, {"quantity": "the peak of the total cross section for ionisation by electrons, in Å²", "methods_and_checks": ["The binary-encounter-Bethe (BEB) model, on PySCF's Hartree–Fock orbitals with its threshold moved to DFT's ionisation energy, or on G₀W₀'s levels from ωB97X-D3(BJ). Both have core potentials beyond Ne. On 13 measured peak cross sections of main-group molecules (etchants, CO2 and halides of Si, Ga, Ge and Sn), BEB on Hartree–Fock's levels is off by a mean of 1.54 Å² (20.6%), and it misses the limits that were set beforehand (20% in values, 50% in their differences, and 85% of those with the right sign). On those 13, BEB on G₀W₀'s levels is off by 22.7%, and misses the limits too. On 7 more (alcohols, oxides of nitrogen and C2H2), which are too few to judge, the two are off by 12.5% and 20.6%, or 16.1% and 19.5% with a rough value for SiMe4."], "members": [{"member": "B(NH2)", "BEB on Hartree–Fock's levels": 4.62, "BEB on G₀W₀'s levels": 4.82}, {"member": "BMe(NH2)", "BEB on Hartree–Fock's levels": 7.63, "BEB on G₀W₀'s levels": 8.2}, {"member": "BMe2(NH2)", "BEB on Hartree–Fock's levels": 10.2, "BEB on G₀W₀'s levels": 11.2}], "agreement": {"BEB on G₀W₀'s levels against BEB on Hartree–Fock's levels": {"on_each_member's_sign": {"agree": 3, "disagree": 0}, "on_each_pair's_order": {"agree": 3, "disagree": 0}, "mean_difference": 0.59, "mean_absolute_difference_as_percent_of_the_mean_size": 7.9, "mean_absolute_difference_in_changes_between_members_as_percent_of_their_mean_size": 14.3}}}, {"quantity": "the mean static electronic polarisability, in Å³", "methods_and_checks": ["ωB97M-V without its VV10 term, in PySCF, with all electrons in x2c-TZVPPall and diffuse functions. The polarisability is the electronic part alone, from the dipole in small static fields. The check that follows covers only the members that are marked as within it. On 16 measured polarisabilities (of hydrides, halides, three metallocenes and OsO4), ωB97M-V is off by a mean of 0.31 Å³ (3.6%), which passes the limit of 6% that was set beforehand, as do its trends."], "members": [{"member": "B(NH2)", "ωB97M-V": 4.76}, {"member": "BMe(NH2)", "ωB97M-V": 6.56}, {"member": "BMe2(NH2)", "ωB97M-V": 7.52}]}]}